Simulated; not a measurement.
{"formula": "Ca4SiN", "space_group": "Cmcm", "property": "one free layer's structure and bands, and the energy to peel it off the crystal", "method": {"name": "r²SCAN+rVV10", "program": "dft", "known_error": "Layers with moments or a Hubbard U are all but untested against measurement, and in our tests of r²SCAN+rVV10 on others its exfoliation energies lay within the wide scatter of measurements for three crystals and 35% under the one measurement for a fourth, and of gapless layers only graphene has been compared, whose work function it put 0.3 eV too low."}, "notes": ["The layer's values leave out spin–orbit coupling.", "The free layer keeps the order of spins that it has within the crystal, and no other was tried.", "r²SCAN can give a metal moments that the real one lacks, so the layer's may be false, and so may the bands that it has with them.", "The layer was relaxed with about 14 Å of vacuum between its images, keeping its symmetry, and wasn't tested for distortions or unstable vibrations. Its cell is converged to about 0.3% by its stress, with any steps made between relaxations in fixed cells.", "The space group and the ground state are the bulk crystal's, as are the sizes of the errors in the later notes, though their warnings about the method hold for the layer too.", "The remaining notes are on the crystal's structure and ground state.", "r²SCAN+rVV10 can give a metal moments that are too large, or that the real one lacks, and can choose the wrong order."], "caution": "Some of these results are doubtful; see the notes after them.", "structure": {"free_layer": {"layer_group_in_its_standard_setting": "pmma", "cell": {"a": 4.645, "b": 6.831, "gamma": 90.0}, "columns": ["element", "x", "y", "height_Å"], "atoms": [["Ca", 0.0, 0.0037, -3.238], ["Ca", 0.0, 0.4963, -3.238], ["Ca", 0.5, 0.75, -1.505], ["Ca", 0.0, 0.0, 0.0], ["Ca", 0.0, 0.5, 0.0], ["Ca", 0.5, 0.25, 1.505], ["Ca", 0.0, 0.5037, 3.238], ["Ca", 0.0, 0.9963, 3.238], ["Si", 0.5, 0.25, -1.762], ["Si", 0.5, 0.75, 1.762], ["N", 0.0, 0.75, -1.78], ["N", 0.0, 0.25, 1.78]], "relaxed_in": "r²SCAN+rVV10"}, "bulk_crystal": {"cell": {"a": 4.759, "b": 18.548, "c": 6.766}, "sites": [["Ca", "4a", 0, 0, 0], ["Ca", "4c", 0, 0.4161, 0.25], ["Ca", "8f", 0, 0.1735, 0.0069], ["Si", "4c", 0, 0.5967, 0.25], ["N", "4c", 0, 0.9063, 0.25]], "relaxed_in": "r²SCAN+rVV10", "starting_structure": "a calculated one from the Alexandria database"}}, "values": {"exfoliation_energy_meV_per_Å2": 55.5, "exfoliation_energy_meV_per_atom": 149, "exfoliation_energy_from_a_better_stacking_meV_per_Å2": 59.9, "layer_band_gap_eV": 0.0, "layer_states_at_fermi_level_per_eV_per_atom": 0.08, "layer_band_overlap_eV": 0.04, "layer_work_function_eV": 2.81, "layer_magnetic_order": "ferromagnetic", "layer_net_moment_μB_per_formula_unit": 0.98, "layer_thickness_between_outermost_nuclei_Å": 6.48, "layer_strain_when_freed_percent": {"least": -2.4, "greatest": 1.0}, "layer_spacing_in_the_crystal_Å": 9.27, "shortest_contact_between_layers_Å": 3.71}, "ground_state": {"method": "r²SCAN+rVV10", "program": "dft", "energy_above_hull_meV_per_atom": 47, "magnetic_order": "ferromagnetic", "kind_of_order_is_decided_in_this_method": false}, "notes_on_the_results": {"notes": ["Those differ slightly, which adds to the error of any difference between the runs, and can by itself fail a check.", "By an estimate from runs of rigid layers, the crystal would gain 4.3 meV/Å² by sliding its layers to another stacking.", "The layer's bands overlap only slightly, and the method makes gaps too narrow, so the real layer may have one.", "The shortest contact between the crystal's layers is Ca–Ca, which may be partly a chemical bond, unlike those in the van der Waals crystals of our tests.", "The remaining notes are on the crystal's structure and ground state.", "The magnetic order is undecided, since a rougher run with opposed spins, which are slight within the atomic spheres, ended near or below parallel spins and wasn't followed up."]}, "run_times": {"this_property": ["r²SCAN+rVV10 single point, 55 runs (12 atoms, 672 k-points, spin-polarised): 36 s to 2.5 min each on 16 vCPUs (AMD EPYC), summing to 82 min.", "r²SCAN+rVV10 single point, 2 runs (12 atoms, 96 k-points, spin-polarised, cell with vacuum): 75 to 80 s each on 16 vCPUs (AMD EPYC).", "r²SCAN+rVV10 relaxation in a fixed cell, 5 runs (12 atoms, 96 k-points, spin-polarised, cell with vacuum): from 2.4 min (3 steps) to 4.7 min (7 steps) on 16 vCPUs (AMD EPYC), summing to 17 min.", "r²SCAN+rVV10 single point with band energies, 4 runs (12 atoms, 96 k-points, spin-polarised, cell with vacuum): from 61 s (bands at 25 k-points) to 88 s (bands at 108 k-points) on 16 vCPUs, summing to 4.9 min.", "Together these used 28 vCPU-hours."]}}